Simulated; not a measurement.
{"formula": "KSrCrF6", "space_group": "P-31c", "property": "effective masses", "method": {"name": "r²SCAN+U without spin–orbit coupling or phonons, as the bare bands' conductivity masses, averaged over each edge's carriers at 300 K", "program": "The DFT code and BoltzTraP2 26.3.1"}, "notes": ["A carrier's mass is the harmonic mean over directions.", "The distance to the next band is the least at one k-point, among the states within 0.1 eV of the edge.", "A density-of-states mass is that of one band with both spins which would hold as many carriers.", "The moments are held in their order, which a real crystal may have lost at 300 K. Another order, even of nearly the same energy, can halve or double a heavy mass.", "Values are capped at 50 mₑ. A heavier mass is only rough, and the interpolation's noise can make it far too light.", "These masses can depend strongly on the U, and with the same U two codes differed by a quarter in one of our tests. Real carriers in such a crystal may hop as small polarons, which are left out.", "Coordinates of k are in the reciprocal axes of the conventional cell.", "The remaining notes are on the crystal's structure and ground state.", "In our tests on five chlorides and bromides, the gap in r²SCAN with a U was up to 1.5 eV too narrow. We have tested no fluoride, whose gap may be several eV too narrow.", "r²SCAN+U can choose the wrong magnetic order, or give one to a crystal that really has none."], "caution": "Some of these results are doubtful; see the notes after them.", "values": {"electron_mass_mₑ": 26, "electron_masses_by_direction_mₑ": {"in the ab plane": 28, "along c": 22}, "electron_density_of_states_mass_mₑ": 12, "effective_density_of_conduction_states_at_300_K_per_cm3": 1e+21, "conduction_bottom_at": "near k = (0.62, −0.29, 0.27)", "distance_to_the_next_conduction_band_of_its_spin_eV": 0.0, "distance_to_the_conduction_bottom_of_the_other_spin_eV": 0.85, "hole_mass_mₑ": "over 50", "hole_masses_by_direction_mₑ": {"in the ab plane": "over 50", "along c": "over 50"}, "hole_density_of_states_mass_mₑ": 31, "effective_density_of_valence_states_at_300_K_per_cm3": 4.2e+21, "valence_top_at": "near k = (0.62, −0.29, 0.27)", "distance_to_the_next_valence_band_of_its_spin_eV": 0.0, "distance_to_the_valence_top_of_the_other_spin_eV": 2.3}, "structure": {"cell": {"a": 5.965, "c": 9.884}, "sites": [["K", "2b", 0, 0, 0], ["Sr", "2c", "1/3", "2/3", 0.25], ["Cr", "2d", "2/3", "1/3", 0.25], ["F", "12i", 0.0621, 0.402, 0.6423]], "relaxed_in": "r²SCAN+U (U = 1 eV on Cr)", "starting_structure": "a calculated one from the Alexandria database"}, "ground_state": {"method": "r²SCAN+U", "program": "dft", "energy_above_hull_meV_per_atom": 58, "magnetic_order": "ferromagnetic", "kind_of_order_is_decided_in_this_method": false}, "notes_on_the_results": {"notes": ["Holes, whose edge lies at a point near k = (0.62, −0.29, 0.27): 84 mₑ in the ab plane and 55 along c, with a harmonic mean of 72. Their density-of-states mass, that of one band with both spins which would hold as many carriers as all their valleys do, is 30.5 mₑ. At the edge's own wavevector, the next band of its spin lies 0.02 eV lower. Among the states within 0.1 eV of the edge, that vertical distance falls to zero. The other spin's edge lies about 2.30 eV lower.", "The interpolation failed our checks on a uniform k-mesh of 245 points, so these masses are from one of 600, with any finer points near the band edges.", "A check of the slopes at some points suggests that the interpolation makes the holes about 13% too heavy.", "The remaining notes are on the crystal's structure and ground state.", "The magnetic order is undecided, since the lowest states are too close to rank with confidence.", "The gap depends on the order: in r²SCAN+U and on the same k-points, another state, with opposed spins and no net moment, has a gap that is 0.07 eV wider."], "on_the_method": {"known_error": "We have no test on magnets or on bands as narrow as its electrons' and holes', whose masses depend strongly on the functional and the U, and whose real carriers often hop as small polarons."}}, "run_times": {"this_property": ["r²SCAN+U single point with band energies, 11 runs (18 atoms, 196 k-points, spin-polarised): from 8 s (bands at 2 k-points) to 75 s (bands at 320 k-points) on 16 vCPUs, summing to 5.4 min.", "BoltzTraP2, band interpolation and Boltzmann transport, 2 runs (18 atoms, 10 bands): 3 s (50 irreducible k-points) and 6 s (219 irreducible k-points) on 4 vCPUs (AMD EPYC).", "Together these used 88 vCPU-minutes."]}}